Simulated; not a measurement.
{"series": "dissociative adsorption, as the site changes (reaction: H₂O(g) → OH* + H*; crystal: InAs; face: (001)-β2(2×4); cover of the other sites: none)", "what_changes": "the site", "about": "These values are gathered from the members' own records, and the series may have further members that aren't given here. A pair of members is compared in the methods that have both. The methods disagree on it if two put it in opposite orders, each by more than any stated margin, and it's otherwise too close to tell if one is within that margin. Signs are counted likewise. A percentage is null where the mean size is within the margin. Agreement between methods doesn't show that they're right.", "quantities": [{"quantity": "the barrier from the lowest earlier minimum on the surface to the saddle, in eV", "methods_and_checks": ["Plane-wave PAW DFT on slabs in the DFT code, with no zero-point terms. A learned potential proposed the structures, r²SCAN+rVV10 converged them, and any other method is a single point on those. This sort of step missed our check against measurements. Against 3 measured activation energies of hydrides' and HCl's sticking on Si(001) and Ge(001), with zero-point terms added and the lowest of our mechanisms for each, r²SCAN+rVV10 was off by 0.33 eV on average (98% of their mean size), and too low in each. On the same structures the error was 0.26 eV (77%) in HSE06-D3(BJ), 0.21 eV (62%) in rev-vdW-DF2, 0.19 eV (57%) in RPBE. An apparent activation energy of sticking is only a rough measure of the saddle's energy from the gas. RPBE has no dispersion term, so can put a state that dispersion binds, as it does a large adsorbed molecule, far too high. The methods' agreement is therefore also counted without it."], "members": [{"member": "at a threefold atom at the trench's edge and the dimer atom that it bears (bare In and bare As)", "r²SCAN+rVV10": 1.38, "HSE06-D3(BJ)": 1.46, "rev-vdW-DF2": 1.31, "RPBE": 1.29}, {"member": "at the two atoms of one dimer (bare As and bare As)", "note": "Its own record lists a doubt. ", "r²SCAN+rVV10": 2.75, "HSE06-D3(BJ)": 2.85, "rev-vdW-DF2": 2.33, "RPBE": 2.35}], "agreement": {"margin": 0.03, "all methods but RPBE": {"on_each_member's_sign": {"agree": 2, "disagree": 0}, "on_each_pair's_order": {"agree": 1, "disagree": 0}}, "all methods": {"on_each_member's_sign": {"agree": 2, "disagree": 0}, "on_each_pair's_order": {"agree": 1, "disagree": 0}}, "HSE06-D3(BJ) against r²SCAN+rVV10": {"on_each_member's_sign": {"agree": 2, "disagree": 0}, "on_each_pair's_order": {"agree": 1, "disagree": 0}, "mean_difference": 0.09, "mean_absolute_difference_as_percent_of_the_mean_size": 4.4, "mean_absolute_difference_in_changes_between_members_as_percent_of_their_mean_size": 1.5}, "rev-vdW-DF2 against r²SCAN+rVV10": {"on_each_member's_sign": {"agree": 2, "disagree": 0}, "on_each_pair's_order": {"agree": 1, "disagree": 0}, "mean_difference": -0.245, "mean_absolute_difference_as_percent_of_the_mean_size": 11.9, "mean_absolute_difference_in_changes_between_members_as_percent_of_their_mean_size": 25.5}, "RPBE against r²SCAN+rVV10": {"on_each_member's_sign": {"agree": 2, "disagree": 0}, "on_each_pair's_order": {"agree": 1, "disagree": 0}, "mean_difference": -0.245, "mean_absolute_difference_as_percent_of_the_mean_size": 11.9, "mean_absolute_difference_in_changes_between_members_as_percent_of_their_mean_size": 22.6}}}, {"quantity": "the largest rise on the whole way from the reactants to the products, any desorption included, in eV", "methods_and_checks": ["Plane-wave PAW DFT on slabs in the DFT code, with no zero-point terms. A learned potential proposed the structures, r²SCAN+rVV10 converged them, and any other method is a single point on those. This sort of step missed our check against measurements. Against 3 measured activation energies of hydrides' and HCl's sticking on Si(001) and Ge(001), with zero-point terms added and the lowest of our mechanisms for each, r²SCAN+rVV10 was off by 0.33 eV on average (98% of their mean size), and too low in each. On the same structures the error was 0.26 eV (77%) in HSE06-D3(BJ), 0.21 eV (62%) in rev-vdW-DF2, 0.19 eV (57%) in RPBE. An apparent activation energy of sticking is only a rough measure of the saddle's energy from the gas. RPBE has no dispersion term, so can put a state that dispersion binds, as it does a large adsorbed molecule, far too high. The methods' agreement is therefore also counted without it."], "members": [{"member": "at a threefold atom at the trench's edge and the dimer atom that it bears (bare In and bare As)", "r²SCAN+rVV10": 1.38, "HSE06-D3(BJ)": 1.46, "rev-vdW-DF2": 1.31, "RPBE": 1.29}, {"member": "at the two atoms of one dimer (bare As and bare As)", "note": "Its own record lists a doubt. ", "r²SCAN+rVV10": 2.75, "HSE06-D3(BJ)": 2.85, "rev-vdW-DF2": 2.33, "RPBE": 2.35}], "agreement": {"margin": 0.03, "all methods but RPBE": {"on_each_member's_sign": {"agree": 2, "disagree": 0}, "on_each_pair's_order": {"agree": 1, "disagree": 0}}, "all methods": {"on_each_member's_sign": {"agree": 2, "disagree": 0}, "on_each_pair's_order": {"agree": 1, "disagree": 0}}, "HSE06-D3(BJ) against r²SCAN+rVV10": {"on_each_member's_sign": {"agree": 2, "disagree": 0}, "on_each_pair's_order": {"agree": 1, "disagree": 0}, "mean_difference": 0.09, "mean_absolute_difference_as_percent_of_the_mean_size": 4.4, "mean_absolute_difference_in_changes_between_members_as_percent_of_their_mean_size": 1.5}, "rev-vdW-DF2 against r²SCAN+rVV10": {"on_each_member's_sign": {"agree": 2, "disagree": 0}, "on_each_pair's_order": {"agree": 1, "disagree": 0}, "mean_difference": -0.245, "mean_absolute_difference_as_percent_of_the_mean_size": 11.9, "mean_absolute_difference_in_changes_between_members_as_percent_of_their_mean_size": 25.5}, "RPBE against r²SCAN+rVV10": {"on_each_member's_sign": {"agree": 2, "disagree": 0}, "on_each_pair's_order": {"agree": 1, "disagree": 0}, "mean_difference": -0.245, "mean_absolute_difference_as_percent_of_the_mean_size": 11.9, "mean_absolute_difference_in_changes_between_members_as_percent_of_their_mean_size": 22.6}}}, {"quantity": "the saddle's energy from the gas, in eV", "methods_and_checks": ["Plane-wave PAW DFT on slabs in the DFT code, with no zero-point terms. A learned potential proposed the structures, r²SCAN+rVV10 converged them, and any other method is a single point on those. This sort of step missed our check against measurements. Against 3 measured activation energies of hydrides' and HCl's sticking on Si(001) and Ge(001), with zero-point terms added and the lowest of our mechanisms for each, r²SCAN+rVV10 was off by 0.33 eV on average (98% of their mean size), and too low in each. On the same structures the error was 0.26 eV (77%) in HSE06-D3(BJ), 0.21 eV (62%) in rev-vdW-DF2, 0.19 eV (57%) in RPBE. An apparent activation energy of sticking is only a rough measure of the saddle's energy from the gas. RPBE has no dispersion term, so can put a state that dispersion binds, as it does a large adsorbed molecule, far too high. The methods' agreement is therefore also counted without it."], "members": [{"member": "at a threefold atom at the trench's edge and the dimer atom that it bears (bare In and bare As)", "r²SCAN+rVV10": 0.55, "HSE06-D3(BJ)": 0.69, "rev-vdW-DF2": 0.68, "RPBE": 1.0}, {"member": "at the two atoms of one dimer (bare As and bare As)", "note": "Its own record lists a doubt. ", "r²SCAN+rVV10": 1.92, "HSE06-D3(BJ)": 2.08, "rev-vdW-DF2": 1.71, "RPBE": 2.07}], "agreement": {"margin": 0.03, "all methods but RPBE": {"on_each_member's_sign": {"agree": 2, "disagree": 0}, "on_each_pair's_order": {"agree": 1, "disagree": 0}}, "all methods": {"on_each_member's_sign": {"agree": 2, "disagree": 0}, "on_each_pair's_order": {"agree": 1, "disagree": 0}}, "HSE06-D3(BJ) against r²SCAN+rVV10": {"on_each_member's_sign": {"agree": 2, "disagree": 0}, "on_each_pair's_order": {"agree": 1, "disagree": 0}, "mean_difference": 0.15, "mean_absolute_difference_as_percent_of_the_mean_size": 12.1, "mean_absolute_difference_in_changes_between_members_as_percent_of_their_mean_size": 1.5}, "rev-vdW-DF2 against r²SCAN+rVV10": {"on_each_member's_sign": {"agree": 2, "disagree": 0}, "on_each_pair's_order": {"agree": 1, "disagree": 0}, "mean_difference": -0.04, "mean_absolute_difference_as_percent_of_the_mean_size": 13.8, "mean_absolute_difference_in_changes_between_members_as_percent_of_their_mean_size": 24.8}, "RPBE against r²SCAN+rVV10": {"on_each_member's_sign": {"agree": 2, "disagree": 0}, "on_each_pair's_order": {"agree": 1, "disagree": 0}, "mean_difference": 0.3, "mean_absolute_difference_as_percent_of_the_mean_size": 24.3, "mean_absolute_difference_in_changes_between_members_as_percent_of_their_mean_size": 21.9}}}, {"quantity": "the adsorption energy, in eV", "methods_and_checks": ["Plane-wave PAW DFT on slabs in the DFT code, with no zero-point terms. A learned potential proposed the structures, r²SCAN+rVV10 converged them, and any other method is a single point on those. This sort of step missed our check against measurements. Against 3 measured activation energies of hydrides' and HCl's sticking on Si(001) and Ge(001), with zero-point terms added and the lowest of our mechanisms for each, r²SCAN+rVV10 was off by 0.33 eV on average (98% of their mean size), and too low in each. On the same structures the error was 0.26 eV (77%) in HSE06-D3(BJ), 0.21 eV (62%) in rev-vdW-DF2, 0.19 eV (57%) in RPBE. An apparent activation energy of sticking is only a rough measure of the saddle's energy from the gas. RPBE has no dispersion term, so can put a state that dispersion binds, as it does a large adsorbed molecule, far too high. The methods' agreement is therefore also counted without it."], "members": [{"member": "at a threefold atom at the trench's edge and the dimer atom that it bears (bare In and bare As)", "r²SCAN+rVV10": -0.83, "HSE06-D3(BJ)": -0.77, "rev-vdW-DF2": -0.62, "RPBE": -0.28}, {"member": "at the two atoms of one dimer (bare As and bare As)", "note": "Its own record lists a doubt. ", "r²SCAN+rVV10": -0.83, "HSE06-D3(BJ)": -0.77, "rev-vdW-DF2": -0.62, "RPBE": -0.28}], "agreement": {"margin": 0.03, "all methods but RPBE": {"on_each_member's_sign": {"agree": 2, "disagree": 0}, "on_each_pair's_order": {"agree": 0, "disagree": 0, "too_close_to_tell": 1}}, "all methods": {"on_each_member's_sign": {"agree": 2, "disagree": 0}, "on_each_pair's_order": {"agree": 0, "disagree": 0, "too_close_to_tell": 1}}, "HSE06-D3(BJ) against r²SCAN+rVV10": {"on_each_member's_sign": {"agree": 2, "disagree": 0}, "on_each_pair's_order": {"agree": 0, "disagree": 0, "too_close_to_tell": 1}, "mean_difference": 0.06, "mean_absolute_difference_as_percent_of_the_mean_size": 7.2, "mean_absolute_difference_in_changes_between_members_as_percent_of_their_mean_size": null}, "rev-vdW-DF2 against r²SCAN+rVV10": {"on_each_member's_sign": {"agree": 2, "disagree": 0}, "on_each_pair's_order": {"agree": 0, "disagree": 0, "too_close_to_tell": 1}, "mean_difference": 0.21, "mean_absolute_difference_as_percent_of_the_mean_size": 25.3, "mean_absolute_difference_in_changes_between_members_as_percent_of_their_mean_size": null}, "RPBE against r²SCAN+rVV10": {"on_each_member's_sign": {"agree": 2, "disagree": 0}, "on_each_pair's_order": {"agree": 0, "disagree": 0, "too_close_to_tell": 1}, "mean_difference": 0.55, "mean_absolute_difference_as_percent_of_the_mean_size": 66.3, "mean_absolute_difference_in_changes_between_members_as_percent_of_their_mean_size": null}}}, {"quantity": "the reaction energy, in eV", "methods_and_checks": ["Plane-wave PAW DFT on slabs in the DFT code, with no zero-point terms. A learned potential proposed the structures, r²SCAN+rVV10 converged them, and any other method is a single point on those. This sort of step missed our check against measurements. Against 3 measured activation energies of hydrides' and HCl's sticking on Si(001) and Ge(001), with zero-point terms added and the lowest of our mechanisms for each, r²SCAN+rVV10 was off by 0.33 eV on average (98% of their mean size), and too low in each. On the same structures the error was 0.26 eV (77%) in HSE06-D3(BJ), 0.21 eV (62%) in rev-vdW-DF2, 0.19 eV (57%) in RPBE. An apparent activation energy of sticking is only a rough measure of the saddle's energy from the gas. RPBE has no dispersion term, so can put a state that dispersion binds, as it does a large adsorbed molecule, far too high. The methods' agreement is therefore also counted without it."], "members": [{"member": "at a threefold atom at the trench's edge and the dimer atom that it bears (bare In and bare As)", "r²SCAN+rVV10": -0.2, "HSE06-D3(BJ)": -0.14, "rev-vdW-DF2": 0.0, "RPBE": 0.24}, {"member": "at the two atoms of one dimer (bare As and bare As)", "note": "Its own record lists a doubt. ", "r²SCAN+rVV10": 0.24, "HSE06-D3(BJ)": 0.32, "rev-vdW-DF2": 0.34, "RPBE": 0.7}], "agreement": {"margin": 0.03, "all methods but RPBE": {"on_each_member's_sign": {"agree": 1, "disagree": 0, "too_close_to_tell": 1}, "on_each_pair's_order": {"agree": 1, "disagree": 0}}, "all methods": {"on_each_member's_sign": {"agree": 1, "disagree": 1}, "on_each_pair's_order": {"agree": 1, "disagree": 0}}, "HSE06-D3(BJ) against r²SCAN+rVV10": {"on_each_member's_sign": {"agree": 2, "disagree": 0}, "on_each_pair's_order": {"agree": 1, "disagree": 0}, "mean_difference": 0.07, "mean_absolute_difference_as_percent_of_the_mean_size": 31.8, "mean_absolute_difference_in_changes_between_members_as_percent_of_their_mean_size": 4.5}, "rev-vdW-DF2 against r²SCAN+rVV10": {"on_each_member's_sign": {"agree": 1, "disagree": 0, "too_close_to_tell": 1}, "on_each_pair's_order": {"agree": 1, "disagree": 0}, "mean_difference": 0.15, "mean_absolute_difference_as_percent_of_the_mean_size": 68.2, "mean_absolute_difference_in_changes_between_members_as_percent_of_their_mean_size": 22.7}, "RPBE against r²SCAN+rVV10": {"on_each_member's_sign": {"agree": 1, "disagree": 1}, "on_each_pair's_order": {"agree": 1, "disagree": 0}, "mean_difference": 0.45, "mean_absolute_difference_as_percent_of_the_mean_size": 204.5, "mean_absolute_difference_in_changes_between_members_as_percent_of_their_mean_size": 4.5}}}]}